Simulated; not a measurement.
{"series": "Crystals in P6_3/mmc with 4 Ca and 2+6 X in the primitive cell: Hall coefficients", "what_changes": "the element X, and at times its site or the structure's type", "about": "These values are gathered from the members' own records, and the series may have further members that aren't given here. A pair of members is compared in the methods that have both. The methods disagree on it if two put it in opposite orders, each by more than any stated margin, and it's otherwise too close to tell if one is within that margin. Signs are counted likewise. A percentage is null where the mean size is within the margin. Agreement between methods doesn't show that they're right.", "quantities": [{"quantity": "the mean weak-field Hall coefficient at 295 K, for equal mean free paths, in 1e-10 m³/C", "methods_and_checks": ["Plane-wave PAW DFT, on perfect crystals at zero pressure, some of which may really be disordered, or stable only at another pressure or temperature. The main method is r²SCAN. Every method takes the main one's 0 K lattice. The transport is semiclassical, and the scattering isn't calculated: all states are assumed to have equal paths. The mean is a third of the Hall tensor's trace, and is negative for electrons. Our Hall coefficients missed their lab check, which was fixed beforehand for equal paths. In 15 nonmagnetic compounds at room temperature, two of them silicides and none an aluminide, the main method's differed from the measured ones by a median 59%, with one sign wrong, and 5 of 14 elements' signs were wrong too. For equal times the compounds' differed by 57%, with no sign wrong. With the phonons' own scattering they differed by 39%, with no sign wrong, in the 14 that gave a value. Most of the measurements are of films or were read off figures, and three doubtful ones were left out. Other studies of three of our worst misses, which we looked for only afterwards, differ from those used by up to tenfold and lie nearer to ours, so these figures may overstate our errors up to twofold."], "members": [{"member": "Li2Ca (P6_3/mmc)", "note": "In HSE06 the program warned of a possible lower state, with a gap or unpaired spins, though true metals can get that warning too. None was searched for. For a field along at least one axis, the Hall coefficient's sign depends on the scattering. In r²SCAN its bands' parts of the mean Hall coefficient for equal paths nearly cancel, so unequal scattering could change even its sign.", "r²SCAN": -0.347, "PBEsol": 0.06, "LAK": -0.498, "HSE06": -0.735}, {"member": "CaMg2 (P6_3/mmc)", "note": "In HSE06 the program warned of a possible lower state, with a gap or unpaired spins, though true metals can get that warning too. None was searched for. In r²SCAN its bands' parts of the mean Hall coefficient for equal paths nearly cancel, so unequal scattering could change even its sign.", "r²SCAN": 3.07, "PBEsol": 2.14, "LAK": 3.65, "HSE06": 3.1}, {"member": "CaZn2 (P6_3/mmc)", "note": "In HSE06 the program warned of a possible lower state, with a gap or unpaired spins, though true metals can get that warning too. None was searched for.", "r²SCAN": 1.95, "PBEsol": 2.35, "LAK": 2.02, "HSE06": 2.23}, {"member": "CaCd2 (P6_3/mmc)", "r²SCAN": 8.18, "PBEsol": 4.97, "LAK": 9.61, "HSE06": 10.3, "r²SCAN with spin–orbit coupling": 8.46}, {"member": "CaPt2 (P6_3/mmc)", "note": "In HSE06 the program warned of a possible lower state, with a gap or unpaired spins, though true metals can get that warning too. None was searched for. For a field along at least one axis, the Hall coefficient's sign depends on the scattering.", "r²SCAN": -4.4, "PBEsol": -4.41, "LAK": -4.59, "HSE06": -5.5, "r²SCAN with spin–orbit coupling": -6.99}], "agreement": {"margin": 0.05, "all methods": {"on_each_member's_sign": {"agree": 4, "disagree": 1}, "on_each_pair's_order": {"agree": 9, "disagree": 1}}, "PBEsol against r²SCAN": {"on_each_member's_sign": {"agree": 4, "disagree": 1}, "on_each_pair's_order": {"agree": 9, "disagree": 1}, "mean_difference": -0.669, "mean_absolute_difference_as_percent_of_the_mean_size": 27.6, "mean_absolute_difference_in_changes_between_members_as_percent_of_their_mean_size": 30.0}, "LAK against r²SCAN": {"on_each_member's_sign": {"agree": 5, "disagree": 0}, "on_each_pair's_order": {"agree": 10, "disagree": 0}, "mean_difference": 0.348, "mean_absolute_difference_as_percent_of_the_mean_size": 13.5, "mean_absolute_difference_in_changes_between_members_as_percent_of_their_mean_size": 13.9}, "HSE06 against r²SCAN": {"on_each_member's_sign": {"agree": 5, "disagree": 0}, "on_each_pair's_order": {"agree": 10, "disagree": 0}, "mean_difference": 0.188, "mean_absolute_difference_as_percent_of_the_mean_size": 21.8, "mean_absolute_difference_in_changes_between_members_as_percent_of_their_mean_size": 24.9}, "r²SCAN with spin–orbit coupling against r²SCAN": {"on_each_member's_sign": {"agree": 2, "disagree": 0}, "on_each_pair's_order": {"agree": 1, "disagree": 0}, "mean_difference": -1.15, "mean_absolute_difference_as_percent_of_the_mean_size": 22.8, "mean_absolute_difference_in_changes_between_members_as_percent_of_their_mean_size": 22.8}}}, {"quantity": "the mean weak-field Hall coefficient at 295 K, for equal relaxation times, in 1e-10 m³/C", "methods_and_checks": ["Plane-wave PAW DFT, on perfect crystals at zero pressure, some of which may really be disordered, or stable only at another pressure or temperature. The main method is r²SCAN. Every method takes the main one's 0 K lattice. The transport is semiclassical, and the scattering isn't calculated: all states are assumed to have equal times. The mean is a third of the Hall tensor's trace, and is negative for electrons. Our Hall coefficients missed their lab check, which was fixed beforehand for equal paths. In 15 nonmagnetic compounds at room temperature, two of them silicides and none an aluminide, the main method's differed from the measured ones by a median 59%, with one sign wrong, and 5 of 14 elements' signs were wrong too. For equal times the compounds' differed by 57%, with no sign wrong. With the phonons' own scattering they differed by 39%, with no sign wrong, in the 14 that gave a value. Most of the measurements are of films or were read off figures, and three doubtful ones were left out. Other studies of three of our worst misses, which we looked for only afterwards, differ from those used by up to tenfold and lie nearer to ours, so these figures may overstate our errors up to twofold."], "members": [{"member": "Li2Ca (P6_3/mmc)", "note": "In HSE06 the program warned of a possible lower state, with a gap or unpaired spins, though true metals can get that warning too. None was searched for. For a field along at least one axis, the Hall coefficient's sign depends on the scattering. In r²SCAN its bands' parts of the mean Hall coefficient for equal paths nearly cancel, so unequal scattering could change even its sign.", "r²SCAN": -2.68, "PBEsol": -1.71, "LAK": -2.71, "HSE06": -2.48}, {"member": "CaMg2 (P6_3/mmc)", "note": "In HSE06 the program warned of a possible lower state, with a gap or unpaired spins, though true metals can get that warning too. None was searched for. In r²SCAN its bands' parts of the mean Hall coefficient for equal paths nearly cancel, so unequal scattering could change even its sign.", "r²SCAN": 2.35, "PBEsol": 1.36, "LAK": 3.14, "HSE06": 2.6}, {"member": "CaZn2 (P6_3/mmc)", "note": "In HSE06 the program warned of a possible lower state, with a gap or unpaired spins, though true metals can get that warning too. None was searched for.", "r²SCAN": 1.41, "PBEsol": 1.83, "LAK": 1.42, "HSE06": 1.6}, {"member": "CaCd2 (P6_3/mmc)", "r²SCAN": 6.41, "PBEsol": 4.14, "LAK": 7.6, "HSE06": 7.75, "r²SCAN with spin–orbit coupling": 6.36}, {"member": "CaPt2 (P6_3/mmc)", "note": "In HSE06 the program warned of a possible lower state, with a gap or unpaired spins, though true metals can get that warning too. None was searched for. For a field along at least one axis, the Hall coefficient's sign depends on the scattering.", "r²SCAN": -3.9, "PBEsol": -3.63, "LAK": -4.1, "HSE06": -4.39, "r²SCAN with spin–orbit coupling": -2.29}], "agreement": {"margin": 0.05, "all methods": {"on_each_member's_sign": {"agree": 5, "disagree": 0}, "on_each_pair's_order": {"agree": 9, "disagree": 1}}, "PBEsol against r²SCAN": {"on_each_member's_sign": {"agree": 5, "disagree": 0}, "on_each_pair's_order": {"agree": 9, "disagree": 1}, "mean_difference": -0.32, "mean_absolute_difference_as_percent_of_the_mean_size": 29.4, "mean_absolute_difference_in_changes_between_members_as_percent_of_their_mean_size": 30.8}, "LAK against r²SCAN": {"on_each_member's_sign": {"agree": 5, "disagree": 0}, "on_each_pair's_order": {"agree": 10, "disagree": 0}, "mean_difference": 0.352, "mean_absolute_difference_as_percent_of_the_mean_size": 13.3, "mean_absolute_difference_in_changes_between_members_as_percent_of_their_mean_size": 14.0}, "HSE06 against r²SCAN": {"on_each_member's_sign": {"agree": 5, "disagree": 0}, "on_each_pair's_order": {"agree": 10, "disagree": 0}, "mean_difference": 0.298, "mean_absolute_difference_as_percent_of_the_mean_size": 14.7, "mean_absolute_difference_in_changes_between_members_as_percent_of_their_mean_size": 14.5}, "r²SCAN with spin–orbit coupling against r²SCAN": {"on_each_member's_sign": {"agree": 2, "disagree": 0}, "on_each_pair's_order": {"agree": 1, "disagree": 0}, "mean_difference": 0.78, "mean_absolute_difference_as_percent_of_the_mean_size": 16.1, "mean_absolute_difference_in_changes_between_members_as_percent_of_their_mean_size": 16.1}}}, {"quantity": "the transverse magnetoresistance at 295 K, in 10 T and for a path of 10 nm, in %", "methods_and_checks": ["Plane-wave PAW DFT, on perfect crystals at zero pressure, some of which may really be disordered, or stable only at another pressure or temperature. The main method is r²SCAN. Every method takes the main one's 0 K lattice. The transport is semiclassical, and the scattering isn't calculated: all states are assumed to have equal paths. It's a mean over three axes at right angles, and has no lab check."], "members": [{"member": "Li2Ca (P6_3/mmc)", "note": "In HSE06 the program warned of a possible lower state, with a gap or unpaired spins, though true metals can get that warning too. None was searched for.", "r²SCAN": 7.5, "PBEsol": 7.4, "LAK": 7.4, "HSE06": 8.0}, {"member": "CaMg2 (P6_3/mmc)", "note": "In HSE06 the program warned of a possible lower state, with a gap or unpaired spins, though true metals can get that warning too. None was searched for.", "r²SCAN": 6.3, "PBEsol": 7.0, "LAK": 6.1, "HSE06": 6.5}, {"member": "CaZn2 (P6_3/mmc)", "note": "In HSE06 the program warned of a possible lower state, with a gap or unpaired spins, though true metals can get that warning too. None was searched for.", "r²SCAN": 2.5, "PBEsol": 2.9, "LAK": 2.4, "HSE06": 2.6}, {"member": "CaCd2 (P6_3/mmc)", "r²SCAN": 4.4, "PBEsol": 4.8, "LAK": 4.6, "HSE06": 4.5, "r²SCAN with spin–orbit coupling": 4.5}, {"member": "CaPt2 (P6_3/mmc)", "note": "In HSE06 the program warned of a possible lower state, with a gap or unpaired spins, though true metals can get that warning too. None was searched for.", "r²SCAN": 2.5, "PBEsol": 2.8, "LAK": 2.5, "HSE06": 1.9, "r²SCAN with spin–orbit coupling": 2.3}], "agreement": {"margin": 0.01, "all methods": {"on_each_member's_sign": {"agree": 5, "disagree": 0}, "on_each_pair's_order": {"agree": 9, "disagree": 1}}, "PBEsol against r²SCAN": {"on_each_member's_sign": {"agree": 5, "disagree": 0}, "on_each_pair's_order": {"agree": 9, "disagree": 0, "too_close_to_tell": 1}, "mean_difference": 0.34, "mean_absolute_difference_as_percent_of_the_mean_size": 8.2, "mean_absolute_difference_in_changes_between_members_as_percent_of_their_mean_size": 12.3}, "LAK against r²SCAN": {"on_each_member's_sign": {"agree": 5, "disagree": 0}, "on_each_pair's_order": {"agree": 9, "disagree": 0, "too_close_to_tell": 1}, "mean_difference": -0.04, "mean_absolute_difference_as_percent_of_the_mean_size": 2.6, "mean_absolute_difference_in_changes_between_members_as_percent_of_their_mean_size": 6.5}, "HSE06 against r²SCAN": {"on_each_member's_sign": {"agree": 5, "disagree": 0}, "on_each_pair's_order": {"agree": 9, "disagree": 0, "too_close_to_tell": 1}, "mean_difference": 0.06, "mean_absolute_difference_as_percent_of_the_mean_size": 6.5, "mean_absolute_difference_in_changes_between_members_as_percent_of_their_mean_size": 16.7}, "r²SCAN with spin–orbit coupling against r²SCAN": {"on_each_member's_sign": {"agree": 2, "disagree": 0}, "on_each_pair's_order": {"agree": 1, "disagree": 0}, "mean_difference": -0.05, "mean_absolute_difference_as_percent_of_the_mean_size": 4.3, "mean_absolute_difference_in_changes_between_members_as_percent_of_their_mean_size": 15.8}}}]}